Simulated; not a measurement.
{"formula": "Bi7Fe3Ti3O21", "space_group": "Cm", "property": "magnetic ordering temperature, exchange couplings and magnons", "method": {"name": "r²SCAN linear response, with a classical Monte Carlo", "program": "The DFT code and UppASD 6.0.2", "known_error": "On insulators it came within a fifth of the measured ordering temperature for 10 of 16 in our first test, but within a quarter for only 3 of 11 in a second, where it gave 0.5 to 5 times the measured one."}, "notes": ["The spins are turned slightly, with all the electrons free to relax, and the energy is mapped on E = −Σ J e·e over pairs of unit vectors, so a positive J favours parallel spins.", "The response is on a k-mesh of 30 points, with 692 empty bands and a smearing of 0.05 eV.", "The response leaves out the U with which the crystal was relaxed.", "The Curie–Weiss temperature is much rougher than an ordering temperature, and can have the wrong sign where couplings compete.", "A coupling's neighbours are the number of such pairs that an atom of its first site has, on average.", "With the same couplings, quantum spins S would have mean-field and Curie–Weiss temperatures (S + 1)/S times as large as these classical ones.", "For Cr, Mn, Fe and Ni, r²SCAN's couplings are about 1.1 to 1.7 times too strong (judging by Alaei et al., arXiv:2504.15764). Classical spins order too low, which partly hides that in the temperature.", "An element's sites are numbered as they come in the structure.", "The values leave out spin–orbit coupling.", "The remaining notes are on the crystal's structure and ground state.", "In our tests on oxides, the gap in r²SCAN with a U missed measured ones by 0.5 eV on average, and was about as often too wide as too narrow.", "With spin–orbit coupling a gap in r²SCAN+U is usually too narrow, so it needn't be nearer the real one than the gap without.", "r²SCAN+U can choose the wrong magnetic order, or give one to a crystal that really has none."], "caution": "Some of these results are doubtful; see the notes after them.", "values": {"neel_temperature_K": 402, "mean_field_temperature_K": 861, "curie_weiss_temperature_K": -808, "model_keeps_the_order": true, "magnon_bandwidth_meV": 99, "fastest_magnon_speed_km_per_s": 37, "mean_spins_with_what_they_induce_μB": {"Fe1": 4.76, "Fe2": 4.71, "Fe3": 4.72}, "chief_couplings": [{"pair": "Fe1–Fe1", "distance_Å": 3.98, "neighbours": 4, "spins": "opposed", "J_meV": -46.5}, {"pair": "Fe1–Fe1", "distance_Å": 5.55, "neighbours": 2, "spins": "parallel", "J_meV": -2.7}, {"pair": "Fe2–Fe2", "distance_Å": 3.98, "neighbours": 4, "spins": "opposed", "J_meV": -44.6}, {"pair": "Fe3–Fe3", "distance_Å": 3.98, "neighbours": 4, "spins": "opposed", "J_meV": -44.3}, {"pair": "Fe2–Fe3", "distance_Å": 4.01, "neighbours": 1, "spins": "opposed", "J_meV": -44.3}, {"pair": "Fe2–Fe3", "distance_Å": 5.6, "neighbours": 2, "spins": "parallel", "J_meV": -1.5}, {"pair": "Fe1–Fe2", "distance_Å": 8.87, "neighbours": 4, "spins": "opposed", "J_meV": -0.09}]}, "structure": {"cell": {"a": 5.707, "b": 5.55, "c": 28.331, "beta": 95.35}, "sites": [["Bi", "2a", 0, 0, 0], ["Bi", "2a", 0.0337, 0, 0.1657], ["Bi", "2a", 0.0862, 0, 0.3052], ["Bi", "2a", 0.1584, 0, 0.4589], ["Bi", "2a", 0.2425, 0, 0.6014], ["Bi", "2a", 0.3242, 0, 0.7426], ["Bi", "2a", 0.4475, 0, 0.9118], ["Fe", "2a", 0.4874, 0, 0.2409], ["Fe", "2a", 0.6211, 0, 0.5219], ["Fe", "2a", 0.7017, 0, 0.6639], ["Ti", "2a", 0.4377, 0, 0.0971], ["Ti", "2a", 0.5617, 0, 0.3809], ["Ti", "2a", 0.7888, 0, 0.8109], ["O", "2a", 0.3747, 0, 0.0341], ["O", "2a", 0.4124, 0, 0.1721], ["O", "2a", 0.4679, 0, 0.3127], ["O", "2a", 0.5329, 0, 0.4486], ["O", "2a", 0.6142, 0, 0.5907], ["O", "2a", 0.694, 0, 0.7328], ["O", "2a", 0.7925, 0, 0.8728], ["O", "4b", -0.0046, 0.2594, 0.7985], ["O", "4b", 0.1498, 0.2407, 0.1078], ["O", "4b", 0.1619, 0.2489, 0.9545], ["O", "4b", 0.1994, 0.2319, 0.2453], ["O", "4b", 0.2586, 0.2414, 0.3798], ["O", "4b", 0.3329, 0.235, 0.5157], ["O", "4b", 0.412, 0.2339, 0.658]], "relaxed_in": "r²SCAN+U (U = 2.5 eV on Fe and 1.4 eV on Ti)", "starting_structure": "a calculated one from the Materials Project"}, "ground_state": {"method": "r²SCAN+U", "program": "dft", "energy_above_hull_meV_per_atom": 30, "magnetic_order": "antiferromagnetic"}, "notes_on_the_results": {"notes": ["In this calculation it is an insulator. The moments on O2 (0.10 μB) and O6 (0.11 μB) count as induced, and not as spins.", "All of one atom's couplings add up to: Fe1 +187, Fe2 +224, Fe3 +221 meV. In such a sum each counts as positive where it favours this order. The model fades them out between 7 and 14 Å, and each sum is of the faded ones, though the chief couplings are given whole. In the model, parallel spins lie 210 meV per spin above this order, with the structure held.", "In the model this order is stable against every small turn, so no spiral, canting or other order lies lower.", "In one direction its order has next to no stiffness, since its layers or chains are hardly coupled or since couplings cancel, and a lone layer or chain of such spins never quite orders. So the Monte Carlo's figure is only an estimate: the temperature at which the order spreads across the finite sample that was simulated, or across one of its layers. Whether and where the real crystal orders would depend on its anisotropy and on quantum fluctuations, which are left out.", "The magnons are from linear spin-wave theory without anisotropy. The long waves' speed in the slowest direction couldn't be settled.", "The remaining notes are on the crystal's structure and ground state.", "The ground state's band edges weren't searched for again with spin–orbit coupling, so its gap with that may be too wide."]}, "run_times": {"this_property": ["r²SCAN single point (68 atoms, 25 k-points, spin-polarised, light settings): 37 s on 16 vCPUs (Intel Xeon).", "r²SCAN single point with exchange couplings (68 atoms, 30 k-points, spin-polarised): 26 min on 32 vCPUs (Intel Xeon).", "UppASD, classical Heisenberg Monte Carlo temperature scan with the model's ground state and spin waves (6 spins and 250 couplings per cell, supercells of some thousands of spins): 56 s on 16 vCPUs (Intel Xeon).", "Together these used 15 vCPU-hours."]}}